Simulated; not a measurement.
{"formula": "HgNpO2(TeO3)2", "space_group": "C2/m", "property": "effective masses", "method": {"name": "r²SCAN+rVV10 without spin–orbit coupling or phonons, as the bare bands' conductivity masses, averaged over each edge's carriers at 300 K", "program": "The DFT code and BoltzTraP2 26.3.1"}, "notes": ["The layers lie in the bc plane.", "A carrier's mass is the harmonic mean over directions.", "The distance to the next band is the least at one k-point, among the states within 0.1 eV of the edge.", "The moments are held in their order, which a real crystal may have lost at 300 K. Another order, even of nearly the same energy, can halve or double a heavy mass.", "Values are capped at 50 mₑ. A heavier mass is only rough, and the interpolation's noise can make it far too light.", "In reality an actinide's 5f bands are much changed by spin–orbit coupling and by correlation, which are left out, so the figures for any edge that is made of them are only a rough guide.", "The remaining notes are on the crystal's structure and ground state.", "A partly filled 5f shell has several states in r²SCAN, and a calculation can end in one that is up to 0.1 eV per atom above the lowest, with another gap and another ranking of the magnetic orders.", "The ground state's moments on neptunium are the spins alone, without the orbital moments that spin–orbit coupling brings. The real moments on neptunium, and their order, may be quite different, or they may vanish.", "r²SCAN puts the filled 5f levels of neptunium too high and the empty ones too low, so the real gap may be much wider than r²SCAN's, as it was by 1.5 to 2 eV in our tests of three dioxides.", "With spin–orbit coupling a gap in r²SCAN+rVV10 is usually too narrow, so it needn't be nearer the real one than the gap without.", "r²SCAN+rVV10 can choose the wrong magnetic order, or give one to a crystal that really has none."], "caution": "Some of these results are doubtful; see the notes after them.", "structure": {"cell": {"a": 12.505, "b": 5.887, "c": 5.469, "beta": 112.15}, "sites": [["Hg", "2a", 0, 0, 0], ["Np", "2d", 0, 0.5, 0.5], ["Te", "4i", 0.216, 0, 0.7071], ["O", "4i", 0.1624, 0, 0.9879], ["O", "4i", 0.4356, 0, 0.1489], ["O", "8j", 0.1234, 0.2285, 0.4867]], "relaxed_in": "r²SCAN+rVV10", "starting_structure": "a calculated one from the Alexandria database"}, "values": {"electron_mass_mₑ": 4.7, "electron_masses_by_direction_mₑ": {"along b": 1.6, "at 7° from the normal to the bc plane": "over 50", "at 7° from c": "over 50"}, "electron_mass_within_layers_mₑ": 3.2, "electron_density_of_states_mass_mₑ": 9.7, "effective_density_of_conduction_states_at_300_K_per_cm3": 7.6e+20, "distance_to_the_next_conduction_band_of_its_spin_eV": 0.11, "hole_mass_mₑ": "over 50", "hole_masses_by_direction_mₑ": {"along a": "over 50", "along b": "over 50", "normal to the ab plane": "over 50"}, "hole_mass_within_layers_mₑ": "over 50", "hole_density_of_states_mass_mₑ": 33, "effective_density_of_valence_states_at_300_K_per_cm3": 4.7e+21, "distance_to_the_next_valence_band_of_its_spin_eV": 0.6}, "ground_state": {"method": "r²SCAN+rVV10", "program": "dft", "energy_above_hull_meV_per_atom": 8, "magnetic_order": "antiferromagnetic", "kind_of_order_is_decided_in_this_method": false}, "notes_on_the_results": {"notes": ["Electrons: 1.58 mₑ along b, 210 at 7° from the normal to the bc plane and 920 at 7° from c, with a harmonic mean of 4.70. Within the layers the mass runs from 1.58 mₑ along b to 880 along c, with a harmonic mean of 3.16, or 3.07 with the heavier counted as 50. Their density-of-states mass, with all bands and valleys, is 9.70 mₑ. At the edge's own wavevector, the next band of its spin lies 0.24 eV higher. Among the states within 0.1 eV of the edge, that vertical distance falls to about 0.11 eV.", "Holes: 1700 mₑ along a, 8900 along b and 65000 normal to the ab plane, with a harmonic mean of 4200. Within the layers the mass runs from 8900 mₑ along b to 10000 along c, with a harmonic mean of 9600. Their density-of-states mass, with all bands and valleys, is 32.8 mₑ. At the edge's own wavevector, the next band of its spin lies 0.86 eV lower. Among the states within 0.1 eV of the edge, that vertical distance falls to about 0.60 eV.", "HSE06 puts a band edge in another valley, so the masses may differ from these.", "The gap of these bands, 1.50 eV, is well under HSE06's, 3.51, so their edges may be other states than the real ones, or have other shapes.", "The magnetic cell is twice as large as the crystal's primitive cell. That folds the bands, so the next band can be the same one, brought from another wavevector.", "The remaining notes are on the crystal's structure and ground state.", "The magnetic order is undecided, since the lowest states are too close to rank with confidence."], "on_the_method": {"known_error": "We have no test on magnets or on bands as narrow as its electrons' and holes', whose masses depend strongly on the functional, and whose real carriers often hop as small polarons."}}, "run_times": {"this_property": ["r²SCAN+rVV10 single point with band energies, 4 runs (24 atoms, 120 k-points, spin-polarised): from 87 s (bands at 57 k-points) to 4.4 min (bands at 320 k-points) on 16 vCPUs (Intel Xeon), summing to 13 min.", "BoltzTraP2, band interpolation and Boltzmann transport (24 atoms, 12 bands, 268 irreducible k-points): 7 s on 4 vCPUs (Intel Xeon).", "Together these used 3.6 vCPU-hours."]}}